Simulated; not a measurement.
{"formula": "TaNi3", "space_group": "P2_1/m", "property": "relaxed structure and ground state", "method": {"name": "PBE", "program": "dft", "in_general": "The crystal is relaxed with density functional theory in a plane-wave PAW code, using PBE, a GGA functional, with spin. DFT starts from a learned potential's guess (PET-MAD or PET-OMat) where that lies near the starting structure, and from the starting structure too where the guess goes far. A few collinear magnetic orders are tried wherever a moment survives, and the relaxation keeps the starting symmetry unless such an order lowers it. All this is at 0 K, for perfectly ordered crystals, without zero-point energy, spin–orbit coupling, a Hubbard U or long-range dispersion forces."}, "structure": {"cell": {"a": 4.546, "b": 5.127, "c": 8.654, "beta": 100.82}, "sites": [["Ta", "2e", 0.1128, 0.25, 0.3779], ["Ta", "2e", 0.2898, 0.25, 0.8727], ["Ni", "2e", 0.7015, 0.25, 0.1266], ["Ni", "2e", 0.8678, 0.25, 0.6239], ["Ni", "4f", 0.2054, 0.0012, 0.1234], ["Ni", "4f", 0.3855, 0.5023, 0.6266]], "relaxed_in": "PBE", "starting_structure": "a calculated one from the Materials Project", "before_relaxation": {"space_group": "P2_1/m", "cell": {"a": 4.5, "b": 5.078, "c": 8.564, "beta": 100.88}, "sites": [["Ta", "2e", 0.1125, 0.25, 0.3782], ["Ta", "2e", 0.2895, 0.25, 0.8725], ["Ni", "2e", 0.7021, 0.25, 0.1266], ["Ni", "2e", 0.8658, 0.25, 0.6238], ["Ni", "4f", 0.2058, 0.0013, 0.1232], ["Ni", "4f", 0.3859, 0.5026, 0.6267]]}}, "values": {"volume_Å3_per_atom": 12.38, "density_g_per_cm3": 11.97, "formation_energy_eV_per_atom": -0.366, "band_gap_eV": 0.0, "magnetic_order": "none"}, "notes_on_the_results": {"notes": ["Relaxed TaNi₃: space group P2_1/m, 16 atoms in the primitive cell, 12.38 Å³ per atom, 11.97 g/cm³", "Neighbours: Ta1 has 12 Ni at 2.57 to 2.65 Å [anticuboctahedron]. Ta2 has 12 Ni at 2.56 to 2.63 Å [cuboctahedron]. Ni1 has 4 Ta (2 at 2.56, 1 at 2.59 and 1 at 2.61 Å) and 8 Ni at 2.58 to 2.63 Å [cuboctahedron]. Ni2 has 8 Ni at 2.55 to 2.68 Å and 4 Ta (2 at 2.57, 1 at 2.58 and 1 at 2.60 Å) [anticuboctahedron]. Ni3 has 8 Ni at 2.55 to 2.63 Å and 4 Ta at 2.60 to 2.65 Å [cuboctahedron]. Ni4 has 8 Ni at 2.54 to 2.68 Å and 4 Ta at 2.59 to 2.62 Å [anticuboctahedron]. The shortest Ta–Ta distance is 3.59 Å.", "Formation energy: −0.366 eV per atom, from bcc Ta (space group Im-3m) and ferromagnetic fcc Ni (space group Fm-3m).", "Magnetism: no moments. No lower state came from starting with parallel spins.", "Band gap (PBE): none, so it is a metal. The density of states at the Fermi level, averaged over about 0.1 eV, is 0.49 per eV per atom."]}, "run_times": {"this_calculation": ["PBE single point, 2 runs (16 atoms): 10 s (168 k-points, light settings) and 14 s (48 k-points, spin-polarised) on 4 vCPUs (AMD EPYC).", "PBE single point, 3 runs (16 atoms): from 8 s (168 k-points, spin-polarised, light settings) to 17 s (440 k-points) on 16 vCPUs, summing to 39 s.", "PBE relaxation (16 atoms, 192 k-points, 5 steps): 12 s on 16 vCPUs (AMD EPYC).", "PBE single point with band energies (16 atoms, 240 k-points, bands at 326 k-points): 63 s on 16 vCPUs (AMD EPYC).", "Together these used 32 vCPU-minutes."]}}